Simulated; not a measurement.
{"what": "Decomposition of MoO2I in the gas", "formula": "MoO2I", "about": "The first step by which one uncharged molecule falls into two, in the gas, which competes with atomic layer deposition. Routes of several steps, chains of radicals, reactions between molecules and those on surfaces weren't searched, and any of them can be far faster. The molecule is a precursor, a co-reactant or a possible by-product of a cycle that deposits a conductor, and may never have been made. Formulas show which atoms are joined, and no multiple bonds.", "method": {"program": "The DFT code, in Gaussian basis sets, with all electrons and scalar relativity (X2C), but for the values that are marked as in plane waves.", "search": "The learned potential OrbMol-v2 searched each species' shapes, conformers and spins. It also ranked the breaking of every bond outside a ring, and the usual eliminations, in which an atom or group moves through a ring of up to six to another that then leaves. It sought the saddles of up to six with low products. DFT followed the loss of each ligand from a metal, and what the potential found likeliest of the rest. Retro-ene steps, those that break two bonds of a ring, and most within one alkyl group weren't searched.", "structures": "The lowest few forms of each low spin, and the saddles, were relaxed in PBE0-D3(BJ), which also gave the harmonic vibrations. That used x2c-TZVPPall on C and H, and the energies' basis on other atoms.", "energies": "Single points on those structures, each with a search for lower electronic states, in x2c-TZVPPall (quadruple zeta from K on) with added diffuse functions, and with no counterpoise correction. Open shells are unrestricted, and so is a singlet where that lowers it. Each species has the spin that is lowest in ωB97M-V, which is the main method, and a saddle has the molecule's. ωB97M(2) is a double hybrid, which can fail badly for a partly filled d shell.", "CCSD(T)": "On restricted Hartree–Fock orbitals, in x2c-TZVPPall, plus MP2's change on going to x2c-QZVPPall with added diffuse functions. Hf to Hg instead have cc-pwCVTZ-PP and cc-pwCVQZ-PP, with core potentials. The valence is correlated, with any shells just under it. It isn't extrapolated to a complete basis.", "plane_waves": "Four functionals that are used on metals' surfaces are shown for comparison, and enter no rate. They are PAW single points on the same structures and spins, with 10 Å or more between periodic images, and cutoffs centred on 510 or 570 eV. RPBE has no dispersion, and optB88-vdW is close kin to rev-vdW-DF2, so their agreement shows little.", "thermal_terms": "An ideal gas of rigid rotors with unscaled harmonic vibrations, in one conformer. The entropy of modes under about 100 cm⁻¹ is damped by Grimme's formula. All the methods share these terms, and the spin–orbit shift.", "charges_and_bond_orders": "Intrinsic charges come from the DFT code's own form of intrinsic atomic orbitals, and bond orders are Wiberg–Mayer indices in similar orbitals.", "rates": "A channel with a saddle has transition-state theory's rate, with no tunnelling. One without is a rough ceiling, as no path was calculated: the equilibrium constant, times the rate at which its products would rejoin at every collision of hard spheres 5 Å across. That ceiling and kT/h cap every channel. A barrier to rejoining, a change of spin or the need to line up can make the real rate lower by powers of ten. Each is then slowed to 100 Pa of N2 by Lindemann and Hinshelwood's formula, with strong collisions and harmonic states. They're forward rates alone, and an error of 10 kJ/mol changes one 8-fold at 300 °C. The shared entropies' error can be tenfold too, and isn't in the spread."}, "check_against_measurements": "On 30 measured transition metals' bond enthalpies (nearly all to F, Cl or methyl, and none of them to Zr or Hf), ωB97M-V is off by a mean of 18 kJ/mol (4.8%), and passes the marks that were set beforehand. Those had too few cases like this molecule's fastest channel to check it. Against 5 measured rates of silanes' and aluminium alkyls' eliminations at high pressure, the rates were off by a mean factor of 18.1 in ωB97M-V, 19.8 in PBE0-D3(BJ) and 86.0 in r²SCAN-D4. As free-energy barriers, in ωB97M-V, 8 differences between them of over 0.2 eV (0.68 on average) were 29% off, and 100% had the right sign. So ωB97M-V missed our pass mark (tenfold, with differences under 50% off and 85% right in sign). No transition metal's rate was checked, nor the slowing at low pressure.", "searched": {"starts_of_the_molecule": 20, "channels_ranked_by_the_learned_potential": 3, "saddles_sought": 0, "saddles_that_it_found": 0}, "doubts": ["Some of these results are doubtful; see the notes after them."], "channels": [{"reaction": "MoO2I → MoO2 + I", "how": "a ligand leaves the metal", "products_less_the_molecule": {"enthalpy_at_298_K_kJ_per_mol": {"ωB97M-V": 294.0, "PBE0-D3(BJ)": 308.2, "r²SCAN-D4": 314.8, "ωB97M(2)": 321.4, "CCSD(T)": 314.2}, "agreement": "They agree on its sign, and span 27 kJ/mol, or 9% of ωB97M-V's.", "the_same_in_plane_waves": {"rev-vdW-DF2": 317.5, "r²SCAN+rVV10": 317.0, "optB88-vdW": 314.5, "RPBE": 289.5}, "spin–orbit_shift_within_those_kJ_per_mol (self-consistent two-component PBE0's)": -31.3, "PBE0-D3(BJ)_entropy_at_298_K_and_1_bar_J_per_mol_K": 117}, "ceiling_on_the_forward_rate_at_300_°C": {"log10_per_s_in_100_Pa_of_N2": {"ωB97M-V": -14.1, "PBE0-D3(BJ)": -15.3, "r²SCAN-D4": -15.9, "ωB97M(2)": -16.5, "CCSD(T)": -15.8}, "in_ωB97M-V": {"at_high_pressure": {"log10_per_s": -11.0, "Arrhenius_energy_kJ_per_mol": 292, "log10_of_the_prefactor_per_s": 15.7}, "log10_of_the_share_of_10_Pa_of_this_reactant_that_this_step_alone_would_split_at_equilibrium": -8.3}}}, {"reaction": "MoO2I → MoOI + O", "how": "a ligand leaves the metal", "products_less_the_molecule": {"enthalpy_at_298_K_kJ_per_mol": {"ωB97M-V": 588.1, "PBE0-D3(BJ)": 586.9, "r²SCAN-D4": 630.6, "ωB97M(2)": 625.7, "CCSD(T)": 606.0}, "agreement": "They agree on its sign, and span 44 kJ/mol, or 7% of ωB97M-V's.", "the_same_in_plane_waves": {"rev-vdW-DF2": 686.0, "r²SCAN+rVV10": 634.8, "optB88-vdW": 674.8, "RPBE": 638.3}, "spin–orbit_shift_within_those_kJ_per_mol (self-consistent two-component PBE0's)": -0.8, "PBE0-D3(BJ)_entropy_at_298_K_and_1_bar_J_per_mol_K": 142}, "ceiling_on_the_forward_rate_at_300_°C": {"log10_per_s_in_100_Pa_of_N2": {"ωB97M-V": -39.3, "PBE0-D3(BJ)": -39.2, "r²SCAN-D4": -43.0, "ωB97M(2)": -42.6, "CCSD(T)": -40.9}, "in_ωB97M-V": {"at_high_pressure": {"log10_per_s": -36.2, "Arrhenius_energy_kJ_per_mol": 587, "log10_of_the_prefactor_per_s": 17.4}, "log10_of_the_share_of_10_Pa_of_this_reactant_that_this_step_alone_would_split_at_equilibrium": -21.1}}}], "these_channels_together": {"conditions": "10 Pa of the vapour in 100 Pa of N2. In ωB97M-V at 300 °C the fastest is MoO2I → MoO2 + I, which has only a ceiling. It's for single molecules, with no oligomer counted.", "fastest_of_them_at_300_°C": "the same in every method", "log10_of_the_ceiling_on_the_forward_rate_per_s": {"100 °C": {"ωB97M-V": -27.9, "PBE0-D3(BJ)": -29.8, "r²SCAN-D4": -30.7, "ωB97M(2)": -31.6, "CCSD(T)": -30.6}, "200 °C": {"ωB97M-V": -19.5, "PBE0-D3(BJ)": -21.0, "r²SCAN-D4": -21.7, "ωB97M(2)": -22.4, "CCSD(T)": -21.6}, "300 °C": {"ωB97M-V": -14.1, "PBE0-D3(BJ)": -15.3, "r²SCAN-D4": -15.9, "ωB97M(2)": -16.5, "CCSD(T)": -15.8}, "400 °C": {"ωB97M-V": -10.4, "PBE0-D3(BJ)": -11.4, "r²SCAN-D4": -11.9, "ωB97M(2)": -12.3, "CCSD(T)": -11.8}}, "spread_across_methods_in_powers_of_ten": {"100 °C": 3.7, "200 °C": 2.9, "300 °C": 2.3, "400 °C": 2.0}, "°C_at_which_the_ceiling_on_the_forward_rate_reaches_0.01_per_s": {"ωB97M-V": "over 800", "PBE0-D3(BJ)": "over 800", "r²SCAN-D4": "over 800", "ωB97M(2)": "over 800", "CCSD(T)": "over 800"}, "°C_at_which_MoO2I → MoO2 + I_alone_would_split_1%_of_10_Pa_of_its_reactant_at_equilibrium": {"ωB97M-V": "over 800", "PBE0-D3(BJ)": "over 800", "r²SCAN-D4": "over 800", "ωB97M(2)": "over 800", "CCSD(T)": "over 800"}}, "species": [{"species": "MoO2I", "spin_in_ωB97M-V": "doublet", "spins_relaxed_in_DFT": ["doublet"], "in_PBE0-D3(BJ)": {"ligands": [{"ligand": "I", "count": 1, "distances_Å": {"Mo–I": [2.606]}, "summed_bond_order": 0.92, "intrinsic_charge_e": -0.31}, {"ligand": "O", "count": 2, "distances_Å": {"Mo–O": [1.671]}, "summed_bond_order": 1.92, "intrinsic_charge_e": -0.51}], "centre's_charge_e": {"intrinsic": 1.32, "Bader": 2.02}, "dipole_moment_D": 2.26, "highest_filled_level_eV": -7.45, "orbital_gap_eV": 3.51, "zero_point_energy_kJ_per_mol": 17.2, "entropy_at_298_K_J_per_mol_K": 340, "atoms_Å": "Mo 0.000 0.000 0.000; I -2.339 -0.131 1.142; O 0.625 -1.417 -0.630; O 1.173 0.916 0.761"}}, {"species": "MoO2", "spin_in_ωB97M-V": "triplet", "spins_relaxed_in_DFT": ["singlet", "triplet"], "other_low_spins'_electronic_energies_over_it_kJ_per_mol": {"broken-symmetry singlet": {"ωB97M-V": 22.9, "PBE0-D3(BJ)": 24.5, "r²SCAN-D4": 19.2, "ωB97M(2)": 23.1}}, "in_PBE0-D3(BJ)": {"ligands": [{"ligand": "O", "count": 2, "distances_Å": {"Mo–O": [1.682]}, "summed_bond_order": 1.94, "intrinsic_charge_e": -0.58}], "centre's_charge_e": {"intrinsic": 1.17, "Bader": 1.72}, "atoms_Å": "Mo 0.000 0.000 0.000; O 1.224 0.783 0.848; O -0.551 0.808 -1.369"}}, {"species": "I", "spin_in_ωB97M-V": "doublet"}, {"species": "MoOI", "spin_in_ωB97M-V": "quartet", "spins_relaxed_in_DFT": ["doublet", "quartet"], "other_low_spins'_electronic_energies_over_it_kJ_per_mol": {"broken-symmetry doublet": {"ωB97M-V": 32.7, "PBE0-D3(BJ)": 44.7, "r²SCAN-D4": 42.4, "ωB97M(2)": 42.5}}, "in_PBE0-D3(BJ)": {"ligands": [{"ligand": "I", "count": 1, "distances_Å": {"Mo–I": [2.627]}, "summed_bond_order": 0.87, "intrinsic_charge_e": -0.41}, {"ligand": "O", "count": 1, "distances_Å": {"Mo–O": [1.661]}, "summed_bond_order": 2.1, "intrinsic_charge_e": -0.48}], "centre's_charge_e": {"intrinsic": 0.89, "Bader": 1.3}, "atoms_Å": "Mo 0.000 0.000 0.000; I 1.579 1.306 1.645; O -0.275 -1.615 -0.274"}}, {"species": "O", "spin_in_ωB97M-V": "triplet", "other_low_spins'_electronic_energies_over_it_kJ_per_mol": {"broken-symmetry singlet": {"ωB97M-V": 85.8, "PBE0-D3(BJ)": 72.3, "r²SCAN-D4": 61.5, "ωB97M(2)": 87.5}}}], "relaxed_again_in_plane_waves": {"method": "From the same search, relaxed in rev-vdW-DF2 with the spin held, and with vibrations by finite differences. Its entropy is harmonic, at 1 bar, with softer modes raised to 50 cm⁻¹.", "species": [{"species": "MoO2I", "in_rev-vdW-DF2": {"spin": "doublet", "entropy_at_298_K_J_per_mol_K": 342, "wavenumbers_cm⁻¹_(imaginary_as_negative)": "115 135 217 346 948 985"}}]}, "notes_on_the_results": {"doubts": ["CCSD(T) is unsure for MoO2, whose T1 diagnostic is 0.040."]}, "run_times": ["search over shapes, conformers and spins, with the learned potential OrbMol-v2, 3 runs (3 to 4 atoms): 10 to 17 s each on 4 vCPUs (AMD EPYC, Intel Xeon).", "rev-vdW-DF2 relaxations and vibrations in plane waves, in the DFT code (4 atoms): 1,066 s on 8 vCPUs (AMD EPYC).", "single points in four functionals in plane waves, in the DFT code, 6 runs (1 to 4 atoms): 57 to 297 s each on 8 vCPUs (AMD EPYC).", "PBE0-D3(BJ) relaxations and vibrations, in the DFT code, 5 runs (1 to 4 atoms): 7 to 1,472 s each on 4 vCPUs (AMD EPYC).", "single points in four functionals, with PBE0's charges and bond orders, in the DFT code, 8 runs (1 to 4 atoms): 4 to 341 s each on 4 vCPUs (AMD EPYC).", "survey of the ways to fall apart, with the learned potential OrbMol-v2 (4 atoms): 25 s on 4 vCPUs (AMD EPYC).", "PBE0 single points without and with spin–orbit coupling, in the DFT code, 5 runs (1 to 4 atoms): 5 to 28 s each on 4 vCPUs (AMD EPYC).", "CCSD(T) in a triple-zeta basis, and MP2 in a quadruple-zeta one, in the DFT code, 2 runs (3 to 4 atoms): 68 to 168 s each on 8 vCPUs (AMD EPYC).", "CCSD(T) in a triple-zeta basis, and MP2 in a quadruple-zeta one, in the DFT code, 3 runs (1 to 3 atoms): 3 to 106 s each on 4 vCPUs (AMD EPYC)."]}